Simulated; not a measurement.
{"material": "amorphous Hf₇₁Y₂₉ oxide", "family": "amorphous high-κ oxides", "design": {"base": "Hf", "second": "Y", "second_percent": 29, "third": null, "third_percent": 0, "fourth": null, "fourth_percent": 0, "nitrogen": 0}, "nominal_atomic_percent": {"Hf": 24.87, "O": 64.97, "Y": 10.16}, "method": "One cell of this glass, which learned potentials quenched from the melt and DFT then relaxed. One cell's values scatter about the glass's. Springs kept the hot anions from pairing. So fast a quench leaves more disorder than a real glass has, and the composition may really crystallise or unmix. VASP then calculated the cells in r²SCAN+rVV10 at one k-point, without spin. A cell counts as relaxed if no force is over 0.15 eV/Å. A learned potential proposes how the ions follow a strain or a field, and directions in which it slides are pinned. That can leave one cell's modulus a fifth too high. The moduli are Voigt's averages, an upper bound. Neighbours are counted within 1.32 times the cation's usual distance to its three nearest anions, and their means are over the cations. The mean bond length averages each kind of bond's median. The formation energy is from the elements' crystals and molecules, whose runs had their own cutoff and k-meshes, with no correction. The electrons' responses are plain r²SCAN's. The spectrum is of independent electrons on a finer mesh, with the empty bands raised by HSE06's shift. Tauc's line is fitted where α is 30,000 to 200,000 per cm, and no gap is given where it ends well below the cells' lowest transitions. The index is at 633 nm, from ε∞ in a finite field, with that spectrum's dispersion.", "check_against_measurements": {"summary": "Against measurements on dense films and bulk glasses of oxides and oxynitrides, this method's mean error, and its root-mean-square error in a change, were: density 1% low and 5% (45 cases); Young's modulus 18% low and 21% (29 cases); index 1% high and 3% (34 cases); dielectric constant κ 3% low and 37% (76 cases); Tauc gap 13% low and 23% (31 cases, and 1 with no value). Over amorphous materials of all sorts, they were 1% high and 2% for 50 bond lengths, and 1% high and 13% for 53 coordination numbers. No formation energy or thermal conductivity was compared.", "properties": {"density": {"bar": "met", "least_change_taken_as_resolved": "12%"}, "Young's modulus": {"bar": "missed, with an error in a change of 21% (23% among films), against a bar of 11% and 64% for predicting no change", "least_change_taken_as_resolved": "26%"}, "refractive index": {"bar": "missed, with an error in a change of 4.1% among films, against a bar of 3.5% and 19% for predicting no change", "least_change_taken_as_resolved": "7%"}, "dielectric constant κ": {"bar": "missed, with an error in a change of 37% (45% among films), against a bar of 15% and 90% for predicting no change", "least_change_taken_as_resolved": "57%"}, "Tauc gap": {"bar": "missed, with an error in a change of 23%, against a bar of 9% and 39% for predicting no change", "least_change_taken_as_resolved": "26%"}, "mean bond length": {"bar": "missed, with an error in a change of 2.7% among films, against a bar of 2% and 22% for predicting no change", "least_change_taken_as_resolved": "4%"}, "mean coordination number": {"bar": "missed, with an error in a change of 13% (15% among films), against a bar of 10% and 69% for predicting no change", "least_change_taken_as_resolved": "17%"}}}, "atoms_in_the_cell": {"Hf": 25, "O": 65, "Y": 10}, "density_g_per_cm3": 8.182, "youngs_modulus_gpa": 133.506, "mean_coordination": 6.543, "mean_bond_length_angstrom": 2.164, "formation_energy_ev_per_atom": -3.774, "bulk_modulus_gpa": 102.146, "shear_modulus_gpa": 52.063, "failures": [], "structure_from_the_learned_potential": {"cubic_cell_side_angstrom": 10.927, "positions_angstrom": {"Hf": [[10.786, 4.652, 5.553], [5.649, 9.866, 0.159], [10.055, 1.748, 6.506], [6.716, 8.687, 3.275], [6.971, 6.291, 9.845], [3.706, 4.13, 2.395], [6.327, 8.648, 7.337], [4.016, 7.273, 1.028], [7.76, 0.452, 8.658], [8.186, 6.477, 5.051], [0.893, 6.465, 2.453], [8.018, 3.608, 8.258], [1.194, 10.461, 7.557], [4.227, 6.716, 4.505], [4.968, 3.548, 8.292], [8.312, 0.536, 1.455], [3.577, 7.159, 8.084], [1.119, 7.538, 10.205], [1.831, 4.026, 8.706], [4.225, 9.942, 5.234], [7.374, 0.368, 5.23], [5.585, 3.724, 5.175], [2.756, 1.513, 10.754], [10.184, 9.89, 4.042], [1.197, 7.589, 5.601]], "O": [[7.778, 7.297, 6.814], [10.674, 8.884, 9.814], [1.049, 1.49, 6.974], [8.182, 9.3, 4.573], [1.362, 4.211, 6.857], [1.766, 0.116, 9.323], [9.666, 1.984, 1.119], [1.883, 7.977, 1.207], [5.594, 6.961, 8.325], [9.437, 0.553, 5.081], [8.049, 7.119, 3.159], [6.339, 5.656, 4.683], [2.932, 0.032, 6.474], [2.362, 2.937, 3.282], [1.054, 5.869, 4.421], [0.954, 2.813, 10.141], [6.375, 4.362, 9.48], [8.011, 5.794, 0.634], [3.845, 2.492, 1.156], [9.625, 3.685, 6.995], [0.392, 8.193, 3.614], [1.499, 8.077, 7.89], [10.177, 0.161, 8.042], [0.761, 0.237, 3.707], [9.72, 10.032, 2.038], [2.956, 8.501, 4.388], [0.872, 5.588, 9.636], [8.005, 1.585, 6.896], [4.24, 9.322, 1.54], [3.024, 6.689, 6.179], [6.078, 1.789, 8.62], [3.564, 5.067, 8.573], [1.411, 0.715, 1.094], [5.772, 7.713, 0.019], [4.188, 8.981, 7.469], [9.038, 4.828, 4.535], [5.625, 3.564, 2.942], [5.804, 10.333, 3.927], [10.613, 6.85, 0.717], [3.954, 4.733, 4.427], [5.784, 10.604, 6.478], [8.632, 10.66, 10.422], [5.532, 8.147, 5.32], [8.862, 2.17, 9.35], [0.327, 4.583, 1.93], [4.797, 5.352, 1.027], [6.495, 4.081, 6.926], [6.169, 9.992, 9.091], [2.916, 6.126, 2.547], [4.104, 0.094, 10.412], [3.165, 7.452, 10.046], [3.336, 2.474, 8.988], [7.243, 9.373, 1.499], [7.681, 0.978, 3.234], [0.175, 9.351, 6.001], [6.015, 1.851, 4.868], [8.04, 9.84, 7.316], [8.141, 7.871, 9.444], [3.502, 0.373, 3.855], [4.148, 2.966, 6.453], [6.358, 0.742, 0.854], [5.319, 7.236, 2.791], [0.101, 2.761, 4.843], [8.777, 5.21, 9.128], [10.301, 6.718, 6.177]], "Y": [[4.412, 0.313, 8.232], [9.062, 8.449, 0.431], [5.356, 1.312, 2.749], [10.64, 0.866, 10.195], [2.188, 9.977, 2.493], [10.056, 4.736, 0.027], [6.686, 5.457, 2.28], [0.387, 2.283, 2.626], [9.557, 8.295, 7.771], [2.402, 2.034, 5.314]]}}, "structure_relaxed_by_dft": {"cubic_cell_side_angstrom": 10.906, "positions_angstrom": {"Hf": [[10.746, 4.653, 5.52], [5.636, 9.85, 0.159], [10.041, 1.762, 6.515], [6.693, 8.672, 3.267], [6.957, 6.282, 9.817], [3.695, 4.125, 2.384], [6.31, 8.634, 7.343], [4.006, 7.269, 1.028], [7.748, 0.457, 8.644], [8.188, 6.491, 5.041], [0.891, 6.461, 2.438], [7.996, 3.6, 8.237], [1.176, 10.436, 7.548], [4.253, 6.699, 4.508], [4.958, 3.54, 8.282], [8.294, 0.535, 1.459], [3.562, 7.132, 8.069], [1.11, 7.509, 10.18], [1.819, 3.989, 8.658], [4.213, 9.919, 5.233], [7.365, 0.355, 5.246], [5.573, 3.714, 5.166], [2.737, 1.511, 10.729], [10.167, 9.874, 4.046], [1.216, 7.569, 5.583]], "O": [[7.754, 7.285, 6.805], [10.64, 8.856, 9.781], [1.054, 1.524, 7.03], [8.181, 9.256, 4.56], [1.36, 4.239, 6.809], [1.771, 0.085, 9.317], [9.638, 2.001, 1.109], [1.876, 7.971, 1.203], [5.573, 6.936, 8.308], [9.429, 0.533, 5.111], [8.028, 7.106, 3.135], [6.314, 5.67, 4.694], [2.899, 0.017, 6.465], [2.371, 2.915, 3.287], [1.058, 5.866, 4.4], [0.961, 2.789, 10.124], [6.369, 4.351, 9.463], [8.004, 5.811, 0.629], [3.829, 2.494, 1.143], [9.605, 3.708, 6.977], [0.412, 8.191, 3.6], [1.493, 8.052, 7.87], [10.146, 0.14, 8.024], [0.764, 0.251, 3.724], [9.712, 10.007, 2.032], [2.954, 8.472, 4.383], [0.883, 5.553, 9.604], [7.99, 1.61, 6.893], [4.24, 9.304, 1.556], [3.032, 6.664, 6.164], [6.077, 1.788, 8.615], [3.544, 5.043, 8.552], [1.398, 0.711, 1.101], [5.763, 7.705, 0.019], [4.178, 8.954, 7.445], [8.994, 4.815, 4.497], [5.611, 3.546, 2.947], [5.799, 10.319, 3.928], [10.598, 6.825, 0.703], [3.948, 4.729, 4.404], [5.753, 10.599, 6.473], [8.613, 10.641, 10.404], [5.539, 8.15, 5.307], [8.881, 2.17, 9.313], [0.342, 4.563, 1.916], [4.81, 5.343, 1.028], [6.479, 4.086, 6.916], [6.155, 9.98, 9.07], [2.899, 6.104, 2.506], [4.096, 0.092, 10.399], [3.154, 7.423, 10.029], [3.331, 2.452, 8.96], [7.233, 9.373, 1.497], [7.697, 0.964, 3.25], [0.181, 9.328, 5.986], [6.03, 1.847, 4.868], [8.007, 9.848, 7.265], [8.093, 7.886, 9.402], [3.492, 0.37, 3.856], [4.139, 2.952, 6.438], [6.345, 0.746, 0.861], [5.307, 7.221, 2.785], [0.093, 2.748, 4.846], [8.759, 5.219, 9.104], [10.257, 6.711, 6.128]], "Y": [[4.387, 0.319, 8.219], [9.031, 8.414, 0.429], [5.338, 1.305, 2.755], [10.621, 0.844, 10.19], [2.17, 9.951, 2.5], [10.044, 4.691, 0.016], [6.693, 5.426, 2.278], [0.391, 2.275, 2.618], [9.531, 8.292, 7.74], [2.377, 2.024, 5.308]]}}, "run_times": ["melt and quench on the learned potential PET-MAD-S 1.6 (with VASP's single points, to correct its pressure), 5 runs (97 to 100 atoms): 4,051 to 10,720 s each on 4 vCPUs (AMD EPYC, Intel Xeon).", "r²SCAN+rVV10 relaxation in VASP, 6 runs (97 to 100 atoms): 378 to 1,095 s each on 16 vCPUs (AMD EPYC, Intel Xeon).", "r²SCAN response to a field in VASP, 4 runs (97 to 100 atoms): 958 to 2,003 s each on 16 vCPUs (AMD EPYC, Intel Xeon).", "r²SCAN+rVV10 force constants in VASP, 4 runs (97 to 100 atoms): 300 to 747 s each on 16 vCPUs (AMD EPYC).", "r²SCAN+rVV10 elastic constants in VASP, 6 runs (97 to 100 atoms): 852 to 1,423 s each on 16 vCPUs (AMD EPYC, Intel Xeon).", "HSE06 levels in VASP, 4 runs (97 to 100 atoms): 269 to 368 s each on 16 vCPUs (AMD EPYC).", "r²SCAN optical spectrum in VASP, 4 runs (97 to 100 atoms): 482 to 934 s each on 16 vCPUs (AMD EPYC, Intel Xeon).", "melt and quench on the learned potential PET-MAD-S 1.6 (97 atoms): 6,568 s on 4 vCPUs (AMD EPYC)."]}